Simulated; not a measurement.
{"formula": "PrAs", "space_group": "Fm-3m", "property": "surface energy and work function", "of": {"face": "(1 1 0)", "termination": "half a plane of PrAs, with PrAs at 2.14 Å beneath it as cut"}, "method": {"name": "r²SCAN+rVV10 on a slab", "program": "our DFT code", "known_error": "In our r²SCAN tests, work functions were 0.2 eV too low on average and up to 0.7 (37 faces of 16 crystals), and five elements' mean surface energies within 21% of measurement; compounds' are untested."}, "notes": ["The surface stress is rough: in our test on one face of a metal, it went from 0.8 to 1.9 N/m with the mesh and the thickness.", "The cut leaves half of one plane on each side, and a face that ends in a whole plane can have very different values.", "The cut breaks 15.4 Pr–As (3.03 Å) bonds per nm², for the two new faces together.", "The slab is bare and stoichiometric. A learned potential (PET-OMat) chose its cut and starting positions, from which r²SCAN+rVV10 relaxed it. A reconstruction may have been missed, and no other thickness was tried.", "The remaining notes are on the crystal's structure and ground state.", "Pr is calculated as trivalent, with its 4f electrons held in the core, so their moment and levels are left out. Its PAW file is pslibrary's, regenerated with an added f projector that was set by agreement with VASP."], "values": {"surface_energy_J_per_m2": 1.21, "work_function_eV": 3.86, "tensile_surface_stress_averaged_over_directions_N_per_m": 0.5, "outer_atoms_move_out_from_slab_middle_A": {"Pr": -0.22, "As": -0.08}}, "structure": {"cell": {"a": 6.068}, "sites": [["Pr", "4a", 0, 0, 0], ["As", "4b", 0.5, 0.5, 0.5]], "relaxed_in": "r²SCAN+rVV10", "starting_structure": "a measured one from the Crystallography Open Database", "slab": {"atoms": 28, "thickness_A": 15.0, "surface_cell": {"a": 6.07, "b": 8.58, "gamma": 90.0}}}, "ground_state": {"method": "r²SCAN+rVV10", "program": "our DFT code", "energy_above_hull_meV_per_atom": 0, "magnetic_order_without_4f_moments": "none"}, "notes_on_the_results": {"notes": ["Another cut of this face gives 1.47 J/m²."]}, "run_times": {"this_property": ["The learned potential PET-OMat, first guess at the structure, which DFT may not use (2 atoms): 7 s on 4 vCPUs (Intel Xeon).", "The learned potential PET-OMat, screening and relaxations of candidate slabs, 3 runs (at most 112 atoms): from 20 s (1 face) to 30 s (8 faces) on 16 vCPUs, summing to 74 s.", "Our DFT code, r²SCAN+rVV10 relaxation in a fixed cell, 4 runs (cell with vacuum): from 10 s (10 atoms, 81 k-points, 4 steps) to 52 s (28 atoms, 30 k-points, 4 steps) on 16 vCPUs (AMD EPYC), summing to 1.7 min.", "Our DFT code, r²SCAN+rVV10 single point, 5 runs: from 23 s (2 atoms, 3,718 k-points) to 55 s (4 atoms, 1,953 k-points) on 4 vCPUs (AMD EPYC), summing to 3.3 min.", "Our DFT code, r²SCAN+rVV10 single point, 3 runs (cell with vacuum): from 12 s (14 atoms, 117 k-points) to 45 s (28 atoms, 63 k-points) on 16 vCPUs (AMD EPYC), summing to 85 s.", "Together these used 83 vCPU-minutes.", "These runs were for 4 cuts of its faces together."]}}